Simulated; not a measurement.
{"formula": "RbLaGe2Cl8", "space_group": "P-1", "property": "effective masses", "method": {"name": "r²SCAN+rVV10 without spin–orbit coupling or phonons, as the bare bands' conductivity masses, averaged over each edge's carriers at 300 K", "program": "The DFT code and BoltzTraP2 26.3.1"}, "notes": ["A carrier's mass is the harmonic mean over directions.", "The distance to the next band is the least at one k-point, among the states within 0.1 eV of the edge.", "Coordinates of k are in the reciprocal axes of the conventional cell.", "The remaining notes are on the crystal's structure and ground state.", "The gap of a halide in r²SCAN+rVV10 is typically 25 to 35% too narrow, by our tests."], "caution": "Some of these results are doubtful; see the notes after them.", "structure": {"cell": {"a": 6.025, "b": 6.723, "c": 9.271, "alpha": 82.82, "beta": 85.78, "gamma": 88.31}, "sites": [["Rb", "1a", 0, 0, 0], ["La", "1b", 0, 0, 0.5], ["Ge", "2i", 0.4884, 0.4857, 0.2528], ["Cl", "2i", 0.2455, 0.8324, 0.2821], ["Cl", "2i", 0.2629, 0.3522, 0.4674], ["Cl", "2i", 0.2793, 0.8542, 0.7189], ["Cl", "2i", 0.251, 0.3933, 0.093]], "relaxed_in": "r²SCAN+rVV10", "starting_structure": "a calculated one from the Alexandria database"}, "values": {"electron_mass_mₑ": 3.0, "electron_masses_by_direction_mₑ": {"at 14° from the normal to the ab plane": 1.4, "at 19° from b": 4.8, "at 23° from a": 12}, "electron_density_of_states_mass_mₑ": 4.1, "effective_density_of_conduction_states_at_300_K_per_cm3": 2.1e+20, "conduction_bottom_at": "zone-boundary point k = (0, 0.5, 0)", "distance_to_the_next_conduction_band_eV": 0.07, "hole_mass_mₑ": 3.6, "hole_masses_by_direction_mₑ": {"at 9° from [1−10]": 1.9, "at 6° from c": 4.6, "at 15° from [110]": 9.6}, "hole_density_of_states_mass_mₑ": 4.4, "effective_density_of_valence_states_at_300_K_per_cm3": 2.3e+20, "valence_top_at": "zone-boundary point k = (0, 0.5, 0.5)", "distance_to_the_next_valence_band_eV": 0.01}, "ground_state": {"method": "r²SCAN+rVV10", "program": "dft", "energy_above_hull_meV_per_atom": 102, "magnetic_order": "none"}, "notes_on_the_results": {"on_the_method": {"known_error": "We have no test on bands as narrow as its electrons' and holes', whose masses depend strongly on the functional, and whose real carriers often hop as small polarons."}}, "run_times": {"this_property": ["r²SCAN+rVV10 single point with band energies, 5 runs (12 atoms, 24 k-points): from 12 s (bands at 74 k-points) to 28 s (bands at 320 k-points) on 16 vCPUs (Intel Xeon), summing to 1.7 min.", "BoltzTraP2, band interpolation and Boltzmann transport (12 atoms, 11 bands, 594 irreducible k-points): 14 s on 4 vCPUs (AMD EPYC).", "Together these used 28 vCPU-minutes."]}}